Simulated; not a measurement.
{"formula": "RhPd5Au6", "space_group": "Immm", "property": "electric field gradients and quadrupole couplings", "method": {"name": "r²SCAN", "program": "our DFT code", "known_error": "These runs use our DFT code's usual PAW data, as the ground state did."}, "notes": ["The gradients are for atoms at rest. Vzz is the tensor's principal value of largest size. A coupling is the size of eQVzz/h, for the isotope's tabulated quadrupole moment Q (Stone, IAEA, INDC(NDS)-0833, 2021). A site's number counts its element's sites in the structure's order.", "Spin–orbit coupling is left out, which can move the gradients at and beside Au. In our tests it moved some heavy elements' by next to nothing, and Bi's in Bi₂Se₃ by over half.", "The gradients are those of the magnetic state, whose order, uneven filling of the orbitals or slight distortion can give a site a gradient or an asymmetry that the structure's symmetry forbids. Where it makes a site's atoms differ, the largest is given. An NQR line leaves out the hyperfine field of that order, which would split it.", "The remaining notes are on the crystal's structure and ground state.", "The magnetic orders were compared without spin–orbit coupling, which is strong on Rh, and can change which is lowest.", "r²SCAN can give a metal moments that are too large, or that the real one lacks, and can choose the wrong order."], "caution": "Some of these results are doubtful; see the notes after them.", "structure": {"cell": {"a": 4.023, "b": 7.936, "c": 12.092}, "sites": [["Rh", "2a", 0, 0, 0], ["Pd", "2d", 0.5, 0, 0.5], ["Pd", "4i", 0, 0, 0.333], ["Pd", "4j", 0.5, 0, 0.1645], ["Au", "4h", 0, 0.2497, 0.5], ["Au", "8l", 0, 0.2496, 0.1664]], "relaxed_in": "r²SCAN", "starting_structure": "a calculated one from the Alexandria database"}, "values": {"sites": {"Rh": {"Vzz_1e21_V_per_m2": -2.09, "asymmetry": 0.9}, "Pd1": {"Vzz_1e21_V_per_m2": 0.6, "asymmetry": 0.26, "isotope": "105Pd", "quadrupole_coupling_size_MHz": 9.59, "highest_NQR_line_MHz": 2.84}, "Pd2": {"Vzz_1e21_V_per_m2": -1.56, "asymmetry": 0.19, "isotope": "105Pd", "quadrupole_coupling_size_MHz": 24.9, "highest_NQR_line_MHz": 7.42}, "Pd3": {"Vzz_1e21_V_per_m2": -2.03, "asymmetry": 0.4, "isotope": "105Pd", "quadrupole_coupling_size_MHz": 32.4, "highest_NQR_line_MHz": 9.43}, "Au1": {"Vzz_1e21_V_per_m2": 1.23, "asymmetry": 0.29, "Vzz_axis": "along a", "isotope": "197Au", "quadrupole_coupling_size_MHz": 16.2, "highest_NQR_line_MHz": 8.22}, "Au2": {"Vzz_1e21_V_per_m2": 1.5, "asymmetry": 0.68, "Vzz_axis": "at 18° to its shortest bond (to Rh)", "isotope": "197Au", "quadrupole_coupling_size_MHz": 19.8, "highest_NQR_line_MHz": 10.6}}}, "ground_state": {"method": "r²SCAN", "program": "our DFT code", "energy_above_hull_meV_per_atom": 74, "magnetic_order": "ferromagnetic"}, "notes_on_the_results": {"notes": ["At Au1, a coarser mesh of k-points changes the gradient by 10%.", "At Au2, a coarser mesh of k-points changes the gradient by 8%.", "By Löwdin's projections in our DFT code, Au1's d orbitals hold 9.70 electrons, and dxy + dx²−y² − (dxz + dyz)/2 − dz² is +0.01, with z along the axis of Vzz; Au2's d orbitals hold 9.71 electrons, and dxy + dx²−y² − (dxz + dyz)/2 − dz² is +0.02, with z along the axis of Vzz. These counts move charge from anions to cations, so they compare only between sites with like neighbours, and to about 0.03 electron. A positive imbalance makes Vzz more positive, but uneven p orbitals, which aren't counted, often outweigh it.", "The gradient at Pd1, Pd2 and Pd3 is what is left of large parts that cancel. In our repeats of gradients over 0.3 × 10²¹ V/m² that passed our other checks, our DFT code's and VASP's sizes differed by over a quarter at 3 of 36 sites of Pd.", "The gradient at Au1 and Au2 is less sure than the known error says. Those of linear gold(I) were 11 to 38% too small, and those of square-planar gold(III) up to 1.9 mm/s off, most of all where the measured one is near zero.", "At Rh, Pd1, Pd2 and Pd3, a coarser mesh of k-points may change the gradient by up to a quarter, or by 0.04 × 10²¹ V/m² where it is small.", "Where the asymmetry is near 1, Vzz's sign and axis say little."]}, "run_times": {"this_property": ["Our DFT code, r²SCAN single point with electric field gradients (12 atoms, 1,080 k-points, spin-polarised): 3.6 min on 16 vCPUs (Intel Xeon).", "Our DFT code, r²SCAN single point with electric field gradients on a coarser k-mesh as a check (12 atoms, 432 k-points, spin-polarised): 50 s on 16 vCPUs (Intel Xeon).", "Our DFT code, r²SCAN single point (12 atoms, 576 k-points, spin-polarised): 80 s on 16 vCPUs (Intel Xeon).", "Together these used 93 vCPU-minutes."]}}